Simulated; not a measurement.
{"property": "core-level binding energies and their shifts (XPS)", "surface": "bare Co(0001)", "species": "What this step leaves on the surface.", "step": "Dissociative adsorption, on bare Co(0001): H₂ dissociates at a bond to H", "equation": "H₂ → H* + H*", "notation": "A star marks what is bound to the surface.", "molecules": ["H₂, hydrogen"], "structure_from": "r²SCAN+rVV10 in our DFT code relaxed it, after a search with a learned potential. In that functional the step's energy is -1.28 eV, where a negative one is downhill. That doesn't show that the step occurs, and the product may have lower forms.", "series": ["Core levels after a step on several surfaces: H₂ dissociates at a bond to H, changing the surface", "Core levels after a step on bare Co(0001): HY dissociates at a bond to H, changing the molecule HY"], "slab": "The slab was cut from the bulk crystal, with 4 atomic layers. The lowest 2 are held at the bulk's places. Here its cell has 64 Co and 2 H in all, on 0.84 nm², which makes 1.19 of the added species per nm².", "definition": "A binding energy is the energy that takes one electron out of that atom's core shell, with the other electrons relaxed and the nuclei held, as in the main line of an X-ray photoelectron spectrum (XPS). It counts from the Fermi level. For a shift from a gas, the clean face's work function is added. A shift is this line less the other, so that a positive one is a higher binding energy. Its initial-state part is the change in the depth of the shell's Kohn–Sham level without a hole, and its final-state part is the rest, which is negative where the hole is better screened. Satellites, multiplets and vibrations are left out.", "method": "Plane-wave PAW DFT in VASP 6.6.1, in r²SCAN, RPBE and PBEsol, all on that one structure, with a cutoff of 450 eV, real-space projectors, Gaussian smearing of 0.15 eV, a shifted 3×3 mesh, and the Coulomb kernel cut off across the vacuum. The PAW files are Co and H. Each energy is the difference of two self-consistent total energies, with and without the hole (ΔSCF). The hole is spherical and has no spin, and the rest of the core is frozen. The runs are spin-polarised, with a free moment. The electron goes to the Fermi level. Our own classical correction, for a charge and its mirror image with the calculated dipole, takes out the repulsion of the hole's periodic images. Charges are Bader's, from critic2, and count the hole's own. They're only a rough guide to a shift, since a hole makes its atom's basin swell, and the border between two atoms of one element moves easily. So a species' gain of Bader electrons overstates what the hole draws from the slab, most of all where its atom is bonded to the surface. A bond here is a distance within about 0.4 Å of the sum of two covalent radii.", "scale": "The calculation gives only differences, so each functional is made to match one measured line of each element, which no shift depends on: Co 2p3/2 at 778.06 eV from the Fermi level in CoTe₂ (as given by Shelke et al., 2025).", "known_errors": "Our lab check was on faces of metals, clean and with atoms or small molecules. r²SCAN missed 19 measured shifts of the substrate's own top atoms by 0.07 eV on average, or 20% of their mean size (RPBE by 0.06 eV and PBEsol by 0.06 eV), and by 0.1 at most, and had the right sign in 15 of the 15 of 0.2 eV or more. It missed 34 binding energies by 0.20 eV on average, or 0.05% (RPBE by 0.26 eV and PBEsol by 0.27 eV), and by 0.7 at most. In a change of those from one species or surface to another it missed by 0.29 eV, or 23% of the changes' mean size. That met our own marks. The scale of Co is set in a metallic crystal, and carries over to other materials less well. On such scales r²SCAN's binding energies of gases were off from measurements by -0.1 to +0.1 eV for Sn, -1.2 to -0.3 eV for Ti, -1.1 to -0.3 eV for Cr, +0.3 to +0.4 eV for Fe and +0.2 to +0.9 eV for Co (at most 0.3%), and no other element was tested. A distance between such a line and another element's has that error too, and shifts between like compounds should be surer. On the molecules by which we chose the PAW files, r²SCAN's shifts differed on average from those of all-electron PySCF, whose whole core relaxes, by 0.04 eV for Co (5%; 2 molecules; 0.17 eV in the final-state part alone). In tests on Al, Cu or Ru, a line moved by 0.02 eV on average and 0.07 at most with the holes twice as far apart, at the same coverage (6 holes, in PBEsol); by 0.01 eV on average and 0.02 at most with a finer k-mesh (6 holes, in PBEsol); by 0.04 eV on average and 0.14 at most with a cutoff of 600 eV and exact projectors (6 holes, in r²SCAN). At the top of a tall species the holes' distance moved one by 0.11 eV. No thicker slab of a metal was tested. No shift of a surface species from a free molecule was checked against measurements, and such a one also has the error of the face's vacuum level. The lines are for this coverage, and include the field of the species in the other cells. In three PBEsol tests outside metals, a quarter of the coverage moved a line by 0.14 to 0.37 eV, or 14 to 27% of the species' change to the vacuum level. A line also depends on its structure: bonds 0.02 Å shorter moved one molecule's Hf 4f by 0.22 eV.", "substrate": {"about": "Its own lines are of a hole in a supercell of 36 atoms of the bulk crystal, at the slab's calculated lattice. The scales' crystals have lattices of their own, so even a pure metal's line can differ a little from the one that sets its scale.", "binding_energy_eV": {"Co 2p3/2": {"r²SCAN": 778.42, "RPBE": 778.29, "PBEsol": 778.35}}, "clean_face's_work_function_eV": {"r²SCAN": 5.01, "RPBE": 4.78, "PBEsol": 5.1}, "work_function_with_the_species_in_r²SCAN_eV": 4.99}, "lines": [{"line": "Co 2p3/2", "atom": "Co1", "which_is": "surface Co bonded to 2 H and 9 Co", "atoms_like_it_with_itself": 1, "bond_lengths_ang": {"H": [1.75, 1.75], "Co": "2.46 to 2.48"}, "height_over_the_clean_face's_outermost_heavy_atom_ang": 0.1, "doubt": "The atom has a moment, so its measured line is split by the hole's spin, and this is only about the mean of those parts.", "binding_energy_eV": {"r²SCAN": 778.37, "RPBE": 778.14, "PBEsol": 778.17}, "shifts": [{"from": "the substrate's own line", "eV": {"r²SCAN": -0.04, "RPBE": -0.15, "PBEsol": -0.18}, "initial-state_part_in_r²SCAN_eV": -0.07, "final-state_part_in_r²SCAN_eV": 0.03}], "in_r²SCAN": {"bader_charge_without_and_with_the_hole_e": [0.15, 0.02], "moment_without_and_with_the_hole_muB": [1.77, 0.37], "correction_for_the_hole's_images_already_included_eV": 0.0}}, {"line": "Co 2p3/2", "atom": "Co2", "which_is": "surface Co bonded to H and 9 Co", "atoms_like_it_with_itself": 4, "bond_lengths_ang": {"H": [1.76], "Co": "2.40 to 2.50"}, "height_over_the_clean_face's_outermost_heavy_atom_ang": 0.0, "doubt": "The atom has a moment, so its measured line is split by the hole's spin, and this is only about the mean of those parts.", "binding_energy_eV": {"r²SCAN": 778.34, "RPBE": 778.15, "PBEsol": 778.18}, "shifts": [{"from": "the substrate's own line", "eV": {"r²SCAN": -0.07, "RPBE": -0.14, "PBEsol": -0.17}, "initial-state_part_in_r²SCAN_eV": -0.1, "final-state_part_in_r²SCAN_eV": 0.03}], "in_r²SCAN": {"bader_charge_without_and_with_the_hole_e": [0.08, -0.04], "moment_without_and_with_the_hole_muB": [1.83, 0.49], "correction_for_the_hole's_images_already_included_eV": 0.0}}], "agreement_of_the_functionals": {"shifts_whose_sign_they_agree_on": 0, "shifts_whose_sign_they_disagree_on": 0, "other_shifts_within_0.1_eV_of_zero_in_one_or_more": 2, "their_mean_span": "0.12 eV, where the shifts are nearly zero"}, "clean_face's_top_atoms'_binding_energies_in_r²SCAN_eV": ["Co bonded to 9 Co, 0.0 Å deep: 778.28", "Co bonded to 12 Co, 1.9 Å deep: 778.47"], "structure": {"about": "In Å, with z along the outward normal. The atoms with lines are numbered, and the rest of the species and the slab's nearest atoms follow.", "cell_ang": [[9.853, 0.0, 0.0], [-4.927, 8.533, 0.0], [0.0, 0.0, 18.0]], "atoms": ["Co1 0.00 0.00 0.00", "Co2 1.23 -2.15 -0.07", "H -0.03 -1.47 0.96", "H 1.26 0.76 0.96", "Co 1.23 -3.55 -2.03", "Co 2.45 -1.42 -2.02", "Co 0.00 -1.41 -2.02", "Co 2.46 -4.26 -0.12", "Co -1.23 0.71 -2.02", "Co 3.68 -2.13 -0.12", "Co -0.01 -4.28 -0.11", "Co 1.22 0.71 -2.02", "Co -1.24 2.14 -0.11", "Co 1.23 2.14 -0.08", "Co -1.24 -2.13 -0.08", "Co -2.47 0.01 -0.11", "Co 2.48 0.01 -0.07", "Co 3.69 -3.55 -2.04", "Co -1.24 -3.55 -2.03", "Co 0.00 2.85 -2.03", "Co -2.47 -1.42 -2.03"]}, "run_times": ["the ground state of a slab in VASP, in PBEsol and then RPBE and then r²SCAN (66 atoms): 3,876 s on 16 vCPUs (Intel Xeon).", "a core hole of a slab in VASP, in PBEsol and then RPBE and then r²SCAN, 2 runs (66 atoms): 4,107 to 4,299 s each on 16 vCPUs (Intel Xeon)."]}